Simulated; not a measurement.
{"formula": "BaFe2I8", "space_group": "C2/m", "property": "orbital make-up of the electronic states", "method": {"name": "r²SCAN+U+rVV10 (U = 2.5 eV on Fe), with Löwdin's projections of the states", "program": "our DFT code", "known_error": "In our tests on eleven compounds of Cr to Ni, VASP's U, which acts on other orbitals than our DFT code's, gave the d states 1 to 9 points more of the valence edge, in one made the lowest empty state another band's, and moved the d states' centre up by up to 0.4 eV and the anion's p down by up to 0.6 in the five where those were compared, while another choice of orbitals often changes a share by 10 to 60% of itself."}, "notes": ["Our DFT code projects the states on free atoms' orbitals, made orthogonal by Löwdin's method, and our own script averages over energy, so counts and shares are approximate.", "A shell's centre is the mean energy of the middle 80% of its filled states, over all its element's atoms, and its marks are the means around their 10% and 90% points. Its count includes its share of the bonds, so a formally empty shell has one too.", "Energies are from the valence-band top, and states are counted down to −12 eV, or −17 for Ba 5p and I 5p. A shell may have gaps between its marks, so its centre is a mean and needn't be a level. Weight in a distant band can pull a mark far out, and the centre too.", "The U lowers the filled states of the shell that it acts on and raises the empty ones, so these figures depend on its size.", "The shares of the highest filled and the lowest empty state are means over any states that are degenerate with them. Those within 0.3 eV can differ, since a flatter band nearby can outweigh that state.", "The rest of the states lies in shells that aren't named, such as most elements' outer s, or in no orbital, as between the atoms. Most metals' empty p shells aren't projected on, so their neighbours' counts and shares take in part of that weight.", "The empty d shell of Ba is projected on for the shares, and not for the counts.", "The d shell of Ba is wide enough to take in part of the neighbours' states, so its weight in the filled states can be too high.", "These states are calculated without spin–orbit coupling, which would split Ba 5p and I 5p.", "The remaining notes are on the crystal's structure and ground state.", "In our tests on five chlorides and bromides, the gap in r²SCAN with a U was up to 1.5 eV too narrow.", "With spin–orbit coupling a gap in r²SCAN+U+rVV10 is usually too narrow, so it needn't be nearer the real one than the gap without.", "r²SCAN+U+rVV10 can choose the wrong magnetic order, or give one to a crystal that really has none."], "caution": "The crystal's structure or ground state is in some doubt; see the notes after the results.", "structure": {"cell": {"a": 14.527, "b": 8.212, "c": 8.381, "beta": 105.99}, "sites": [["Ba", "2a", 0, 0, 0], ["Fe", "4i", 0.1982, 0, 0.6818], ["I", "4i", 0.1771, 0, 0.3679], ["I", "4i", 0.3783, 0, 0.8098], ["I", "8j", 0.1154, 0.2469, 0.7701]], "relaxed_in": "r²SCAN+U+rVV10 (U = 2.5 eV on Fe)", "starting_structure": "a calculated one from the Alexandria database"}, "values": {"filled_shells": {"Ba 5p": {"electrons_per_atom": 6.0, "centre_eV": -12.75, "lower_mark_eV": -12.9, "upper_mark_eV": -11.8}, "Fe 3d": {"electrons_per_atom": 6.1, "centre_eV": -5.45, "lower_mark_eV": -6.2, "upper_mark_eV": -1.4}, "I 5p": {"electrons_per_atom": 5.5, "centre_eV": -1.4, "lower_mark_eV": -2.9, "upper_mark_eV": -0.3}}, "shares_within_0.3_eV_of_the_valence_band_top_percent": {"I 5p": 95, "Fe 3d": 3, "Ba 5d": 1, "the rest": 1}, "shares_within_0.3_eV_of_the_conduction_band_bottom_percent": {"Fe 3d": 66, "I 5p": 29, "Ba 5d": 1, "the rest": 3}, "shares_of_the_highest_filled_state_percent": {"I 5p": 94, "Fe 3d": 6, "the rest": 1}, "shares_of_the_lowest_empty_state_percent": {"Fe 3d": 68, "I 5p": 27, "Ba 5d": 1, "the rest": 5}}, "ground_state": {"method": "r²SCAN+U+rVV10", "program": "our DFT code", "energy_above_hull_meV_per_atom": 110, "magnetic_order": "antiferromagnetic"}, "notes_on_the_results": {"notes": ["The highest energy at which Ba 5p holds most of the states is −12.75 eV, and the next band begins 0.45 eV above that.", "The remaining notes are on the crystal's structure and ground state.", "The crystal's relaxation moved far from the starting structure.", "The ground state's band edges weren't searched for again with spin–orbit coupling, so its gap with that may be too wide."]}, "run_times": {"this_property": ["Our DFT code, r²SCAN+U+rVV10 single point with density of states, 2 runs (22 atoms, 3×3×3 k-mesh, 196-point k-mesh for the density of states, spin-polarised): 3.3 to 6.4 min each on 16 vCPUs.", "Of these, the runs added for the analysis of the shells (methods run: r²SCAN+U+rVV10) used 1.7 vCPU-hours.", "Of these, the runs added for the analysis of the band edges (methods run: r²SCAN+U+rVV10) used 53 vCPU-minutes.", "A calculation may also rest on runs that weren't added for it."]}}